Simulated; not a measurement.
{"formula": "K2PbP4O12", "space_group": "I-4", "property": "infrared spectrum", "method": {"name": "r²SCAN, from the harmonic vibrations at Γ and the Born charges", "program": "dft", "known_error": "In our tests of r²SCAN on 200 measured infrared and Raman lines of 41 crystals, half of the frequencies were within 1.6% and nine in ten within 7%, soft ones worst, but no intensity was compared with a measurement."}, "notes": ["By symmetry, the optical modes are 13A, seen in Raman spectra alone; and 13B + 14E, seen in both Raman and infrared spectra.", "Only a few kinds of bond are examined in naming a mode's motion, so it may also stretch others.", "The lines are at their harmonic, transverse frequencies. Stability away from Γ wasn't calculated. Intensities are areas, averaged over directions and for a mole of the formula as it's written. A relative one has the largest as 100, and is null where symmetry forbids the line. Brackets give the direction of the field that is absorbed. Only the main shares of the kinetic energy are given.", "The values leave out spin–orbit coupling.", "The remaining notes are on the crystal's structure and ground state.", "The gap in r²SCAN is typically 20 to 30% too narrow, by our tests.", "With spin–orbit coupling a gap in r²SCAN is usually too narrow, so it needn't be nearer the real one than the gap without."], "caution": "The crystal's structure or ground state is in some doubt; see the notes after the results.", "structure": {"cell": {"a": 7.423, "c": 10.276}, "sites": [["K", "4e", 0, 0, 0.1729], ["Pb", "2c", 0, 0.5, 0.25], ["P", "8g", 0.1577, 0.2214, 0.5351], ["O", "8g", 0.0557, 0.8019, 0.562], ["O", "8g", 0.1105, 0.6959, 0.0381], ["O", "8g", 0.1919, 0.7578, 0.3348]], "relaxed_in": "r²SCAN", "starting_structure": "a calculated one from the Materials Cloud three-dimensional crystals database, as copied in the data set Massive Atomic Diversity"}, "values": {"infrared_active_lines": 27, "strongest_line_cm-1": 954, "its_intensity_km_per_mol": 3764, "total_intensity_km_per_mol": 12483, "highest_polar_longitudinal_frequency_cm-1": 1314, "lines": [{"frequency_cm-1": 62, "symmetry": "E (⊥ c)", "relative_intensity": 0, "raman_active": true, "kinetic_energy": "K 73%, Pb 16%"}, {"frequency_cm-1": 67, "symmetry": "B (∥ c)", "relative_intensity": 2, "raman_active": true, "kinetic_energy": "Pb 63%, K 17%"}, {"frequency_cm-1": 92, "symmetry": "E (⊥ c)", "relative_intensity": 8, "raman_active": true, "kinetic_energy": "O 49%, Pb 30%, P 16%"}, {"frequency_cm-1": 95, "symmetry": "A", "relative_intensity": null, "raman_active": true, "kinetic_energy": "O 47%, K 39%", "motion": "bends P₄O₁₂ groups"}, {"frequency_cm-1": 106, "symmetry": "E (⊥ c)", "relative_intensity": 4, "raman_active": true, "kinetic_energy": "O 38%, K 35%"}, {"frequency_cm-1": 109, "symmetry": "B (∥ c)", "relative_intensity": 8, "raman_active": true, "kinetic_energy": "K 51%, O 43%"}, {"frequency_cm-1": 120, "symmetry": "B (∥ c)", "relative_intensity": 0, "raman_active": true, "kinetic_energy": "O 72%", "motion": "bends P₄O₁₂ groups"}, {"frequency_cm-1": 126, "symmetry": "A", "relative_intensity": null, "raman_active": true, "kinetic_energy": "O 61%, P 31%", "motion": "turns P₄O₁₂ groups"}, {"frequency_cm-1": 141, "symmetry": "E (⊥ c)", "relative_intensity": 1, "raman_active": true, "kinetic_energy": "O 73%, K 16%", "motion": "bends P₄O₁₂ groups"}, {"frequency_cm-1": 151, "symmetry": "B (∥ c)", "relative_intensity": 1, "raman_active": true, "kinetic_energy": "O 93%", "motion": "bends P₄O₁₂ groups"}, {"frequency_cm-1": 152, "symmetry": "A", "relative_intensity": null, "raman_active": true, "kinetic_energy": "K 52%, O 43%"}, {"frequency_cm-1": 156, "symmetry": "E (⊥ c)", "relative_intensity": 1, "raman_active": true, "kinetic_energy": "K 57%, O 31%"}, {"frequency_cm-1": 189, "symmetry": "B (∥ c)", "relative_intensity": 0, "raman_active": true, "kinetic_energy": "O 64%, P 31%", "motion": "bends P₄O₁₂ groups"}, {"frequency_cm-1": 193, "symmetry": "A", "relative_intensity": null, "raman_active": true, "kinetic_energy": "O 88%", "motion": "bends P₄O₁₂ groups"}, {"frequency_cm-1": 284, "symmetry": "E (⊥ c)", "relative_intensity": 0, "raman_active": true, "kinetic_energy": "O 94%", "motion": "bends P₄O₁₂ groups"}, {"frequency_cm-1": 311, "symmetry": "B (∥ c)", "relative_intensity": 0, "raman_active": true, "kinetic_energy": "O 97%", "motion": "bends P₄O₁₂ groups"}, {"frequency_cm-1": 330, "symmetry": "A", "relative_intensity": null, "raman_active": true, "kinetic_energy": "O 90%", "motion": "bends P₄O₁₂ groups"}, {"frequency_cm-1": 337, "symmetry": "E (⊥ c)", "relative_intensity": 1, "raman_active": true, "kinetic_energy": "O 89%", "motion": "bends P₄O₁₂ groups"}, {"frequency_cm-1": 354, "symmetry": "B (∥ c)", "relative_intensity": 0, "raman_active": true, "kinetic_energy": "O 87%", "motion": "bends P₄O₁₂ groups"}, {"frequency_cm-1": 364, "symmetry": "A", "relative_intensity": null, "raman_active": true, "kinetic_energy": "O 69%, P 31%", "motion": "bends P₄O₁₂ groups"}, {"frequency_cm-1": 399, "symmetry": "E (⊥ c)", "relative_intensity": 1, "raman_active": true, "kinetic_energy": "O 85%", "motion": "bends P₄O₁₂ groups"}, {"frequency_cm-1": 437, "symmetry": "A", "relative_intensity": null, "raman_active": true, "kinetic_energy": "O 70%, P 30%", "motion": "bends P₄O₁₂ groups"}, {"frequency_cm-1": 481, "symmetry": "A", "relative_intensity": null, "raman_active": true, "kinetic_energy": "O 68%, P 32%", "motion": "bends P₄O₁₂ groups"}, {"frequency_cm-1": 491, "symmetry": "B (∥ c)", "relative_intensity": 2, "raman_active": true, "kinetic_energy": "O 69%, P 31%", "motion": "bends P₄O₁₂ groups"}, {"frequency_cm-1": 501, "symmetry": "E (⊥ c)", "relative_intensity": 39, "raman_active": true, "kinetic_energy": "O 70%, P 30%", "motion": "bends P₄O₁₂ groups"}, {"frequency_cm-1": 547, "symmetry": "E (⊥ c)", "relative_intensity": 4, "raman_active": true, "kinetic_energy": "O 70%, P 29%", "motion": "bends P₄O₁₂ groups"}, {"frequency_cm-1": 573, "symmetry": "A", "relative_intensity": null, "raman_active": true, "kinetic_energy": "O 97%", "motion": "bends P₄O₁₂ groups"}, {"frequency_cm-1": 583, "symmetry": "B (∥ c)", "relative_intensity": 2, "raman_active": true, "kinetic_energy": "O 74%, P 26%", "motion": "bends P₄O₁₂ groups"}, {"frequency_cm-1": 650, "symmetry": "A", "relative_intensity": null, "raman_active": true, "kinetic_energy": "O 54%, P 46%", "motion": "stretches P–O symmetrically"}, {"frequency_cm-1": 705, "symmetry": "E (⊥ c)", "relative_intensity": 10, "raman_active": true, "kinetic_energy": "P 52%, O 48%", "motion": "stretches P–O"}, {"frequency_cm-1": 793, "symmetry": "B (∥ c)", "relative_intensity": 8, "raman_active": true, "kinetic_energy": "P 64%, O 36%", "motion": "stretches P–O"}, {"frequency_cm-1": 868, "symmetry": "A", "relative_intensity": null, "raman_active": true, "kinetic_energy": "O 89%", "motion": "stretches P–O antisymmetrically"}, {"frequency_cm-1": 954, "symmetry": "E (⊥ c)", "relative_intensity": 100, "raman_active": true, "kinetic_energy": "O 82%, P 18%", "motion": "stretches P–O"}, {"frequency_cm-1": 996, "symmetry": "B (∥ c)", "relative_intensity": 5, "raman_active": true, "kinetic_energy": "O 88%", "motion": "stretches P–O"}, {"frequency_cm-1": 1063, "symmetry": "B (∥ c)", "relative_intensity": 8, "raman_active": true, "kinetic_energy": "O 80%, P 20%", "motion": "stretches P–O symmetrically"}, {"frequency_cm-1": 1097, "symmetry": "E (⊥ c)", "relative_intensity": 15, "raman_active": true, "kinetic_energy": "O 76%, P 24%", "motion": "stretches P–O symmetrically"}, {"frequency_cm-1": 1150, "symmetry": "A", "relative_intensity": null, "raman_active": true, "kinetic_energy": "O 69%, P 31%", "motion": "stretches P–O symmetrically"}, {"frequency_cm-1": 1241, "symmetry": "A", "relative_intensity": null, "raman_active": true, "kinetic_energy": "O 54%, P 46%", "motion": "stretches P–O antisymmetrically"}, {"frequency_cm-1": 1242, "symmetry": "E (⊥ c)", "relative_intensity": 47, "raman_active": true, "kinetic_energy": "O 53%, P 47%", "motion": "stretches P–O antisymmetrically"}, {"frequency_cm-1": 1244, "symmetry": "B (∥ c)", "relative_intensity": 64, "raman_active": true, "kinetic_energy": "O 52%, P 48%", "motion": "stretches P–O antisymmetrically"}]}, "ground_state": {"method": "r²SCAN", "program": "dft", "energy_above_hull_meV_per_atom": 0, "magnetic_order": "none"}, "notes_on_the_results": {"notes": ["The Born charges, as means over directions and each element's atoms, are 1.23 for K, 3.36 for Pb, 3.47 for P and −1.64 for O. A line's dipole needn't follow from the mean Born charges, since their principal values run from −2.99 to −0.88 for O.", "The remaining notes are on the crystal's structure and ground state.", "Learned potentials relaxed some other structures of this formula and put them higher, and DFT didn't calculate them, so one may still be lower."]}, "run_times": {"this_property": ["r²SCAN DFPT Γ-point phonons, permittivity and Born charges with their ground state (19 atoms, 3×3×3 k-mesh, further k-points of its own for the field's response): 52 s on 16 vCPUs (AMD EPYC)."]}}